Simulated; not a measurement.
{"formula": "Sc6NiTe2", "space_group": "P-62m", "property": "surface energy and work function", "of": {"face": "(1 1 -2 0)", "terminations": ["2 Sc, with NiTe2 at 0.92 Å beneath it as cut", "Sc, with 2 Sc at 0.32 Å beneath it as cut"]}, "method": {"name": "r²SCAN on a slab", "program": "dft", "known_error": "In our r²SCAN tests on four faces of Fe and Ni, work functions were 0.25 to 1.0 eV too low, and Fe's mean surface energy matched measurement; other magnets' are untested."}, "notes": ["Those differ slightly, which adds to the error of any difference between the runs, and can by itself fail a check.", "The slab was started in the crystal's magnetic order, and no other was tried at the face.", "The surface stress is rough: in our test on one face of a metal, it went from 0.8 to 1.9 N/m with the mesh and the thickness.", "The cut breaks 19.9 Sc–Sc (3.24 to 3.43 Å), 15.9 Sc–Te (3.03 to 3.04 Å) and 2.0 Sc–Ni (3.04 Å) bonds per nm², for the two new faces together.", "The slab's two sides differ, so its energy and stress are their means, and any pair of numbers is in the order of the terminations.", "The slab is bare and stoichiometric. A learned potential (PET-OMat) chose its cut and starting positions, from which r²SCAN relaxed it, with its middle held. A reconstruction may have been missed, and no other thickness was tried.", "The values leave out spin–orbit coupling."], "caution": "The crystal's structure or ground state is in some doubt; see the notes after the results.", "values": {"mean_surface_energy_J_per_m2": 0.98, "work_function_eV": [2.95, 3.31], "mean_tensile_surface_stress_averaged_over_directions_N_per_m": 0.5, "outer_atoms_move_out_from_slab_middle_A": [{"Sc": -0.06}, {"Sc": 0.1}]}, "structure": {"cell": {"a": 7.75, "c": 3.747}, "sites": [["Sc", "3f", 0.3918, 0, 0], ["Sc", "3g", 0.7632, 0, 0.5], ["Ni", "1a", 0, 0, 0], ["Te", "2d", "1/3", "2/3", 0.5]], "relaxed_in": "r²SCAN", "starting_structure": "a calculated one from the Materials Project", "slab": {"atoms": 27, "thickness_A": 11.6, "surface_cell": {"a": 3.75, "b": 13.42, "gamma": 90.0}}}, "ground_state": {"method": "r²SCAN", "program": "dft", "energy_above_hull_meV_per_atom": 0, "magnetic_order": "ferromagnetic", "kind_of_order_is_decided_in_this_method": false}, "notes_on_the_results": {"notes": ["Another cut of this face gives 1.03 J/m², as the mean of its two sides.", "The remaining notes are on the crystal's structure and ground state.", "The magnetic order is undecided, since the lowest states are too close to rank with confidence. DFT often gives a metal weak moments that the real one lacks, so this one's may not be real."]}, "run_times": {"this_property": ["The learned potential PET-OMat, first guess at the structure, which DFT may not use (9 atoms): 8 s on 4 vCPUs (Intel Xeon).", "The learned potential PET-OMat, screening and relaxations of candidate slabs, 3 runs (at most 96 atoms): from 24 s (1 face) to 3.0 min (9 faces) on 16 vCPUs, summing to 4.3 min.", "r²SCAN relaxation in a fixed cell (18 atoms, 50 k-points, spin-polarised, cell with vacuum, 5 steps): 13 min on 4 vCPUs (Intel Xeon Platinum 8259CL).", "r²SCAN relaxation in a fixed cell, 3 runs (27 atoms, spin-polarised, cell with vacuum): from 82 s (25 k-points, 5 steps) to 3.1 min (30 k-points, 4 steps) on 16 vCPUs (AMD EPYC), summing to 7.2 min.", "r²SCAN single point, 5 runs (spin-polarised): from 35 s (9 atoms, 882 k-points) to 3.6 min (18 atoms, 105 k-points, cell with vacuum) on 16 vCPUs, summing to 11 min.", "r²SCAN single point, 2 runs (9 atoms, spin-polarised): 11 min (1,050 k-points) and 30 min (1,275 k-points) on 4 vCPUs (Intel Xeon 6975P-C).", "Together these used 9.7 vCPU-hours.", "These runs were for 4 cuts of its faces together."]}}